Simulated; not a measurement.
{"formula": "Mg5Ag12Al2", "space_group": "C2/m", "property": "Bader charges", "method": {"name": "r²SCAN, with Bader's analysis of the density", "program": "our DFT code", "known_error": "In our tests on over 100 crystals, our DFT code's and VASP's mean charges of an element differed by 0.01 e in the median, and by about 0.3 e at most, in perchlorates, where our DFT code's match a calculation with all the electrons."}, "notes": ["Sites are numbered by element in the order of the structure's list, and are given only where an element's atoms differ by 0.05 e or more.", "A Bader charge is not an oxidation state: in a salt it's usually smaller, and in an alloy it also counts how the atoms share the space.", "Our own script averages the atoms' charges, and gives any maximum of the density on a bond between two like atoms of a non-metal or metalloid to those atoms.", "Electrons between the atoms, as in an electride, count as an atom's unless the density has a maximum there."], "structure": {"cell": {"a": 13.199, "b": 7.683, "c": 6.714, "beta": 90.37}, "sites": [["Mg", "2a", 0, 0, 0], ["Mg", "4i", 0.2396, 0, 0.0687], ["Mg", "4i", 0.3024, 0, 0.5145], ["Ag", "4i", 0.0937, 0, 0.3907], ["Ag", "4i", 0.4443, 0, 0.1877], ["Ag", "8j", 0.1222, 0.2995, 0.1583], ["Ag", "8j", 0.1557, 0.1863, 0.7415], ["Al", "4h", 0, 0.3005, 0.5]], "relaxed_in": "r²SCAN", "starting_structure": "a calculated one from the Alexandria database"}, "values": {"mean_charges_e": {"Mg": 1.55, "Ag": -0.8, "Al": 0.95}, "charges_of_unlike_sites_e": {"Ag1": -0.87, "Ag2": -0.83, "Ag3": -0.74, "Ag4": -0.82}, "mean_basin_volumes_Å3": {"Mg": 6.6, "Ag": 23.5, "Al": 12.5}}, "ground_state": {"method": "r²SCAN", "program": "our DFT code", "energy_above_hull_meV_per_atom": 52, "magnetic_order": "none"}, "run_times": {"this_property": ["Our DFT code, r²SCAN single point with Bader charges (19 atoms, 256 k-points): 31 s on 16 vCPUs (Intel Xeon)."]}}